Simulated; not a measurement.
{"formula": "Pb(PF6)F", "space_group": "P-1", "property": "refractive index and optical absorption", "method": {"name": "r²SCAN with spin–orbit coupling, by independent particles, with the shift that would give HSE06's gap without the coupling, and without excitons, local fields or phonons", "program": "dft", "known_error": "In our tests it missed 15 measured gaps of compounds of Tl, Pb or Bi by 0.4 eV on average, mostly too low, and eight refractive indices were 4% too high."}, "notes": ["Each transition is smeared by 0.1 eV, which limits how well an onset is placed.", "Local fields would lower the index and the absorption most for light polarised perpendicular to its chains.", "In our tests on five halides of Tl or Pb, HSE06's gap with the coupling was 0.4 to 1.0 eV narrower than the measured one.", "The remaining notes are on the crystal's structure and ground state.", "Without spin–orbit coupling, the gap in r²SCAN+rVV10 of a halide of Tl or Pb is typically about 10% too narrow.", "With spin–orbit coupling a gap in r²SCAN+rVV10 is usually too narrow, so it needn't be nearer the real one than the gap without."], "structure": {"cell": {"a": 4.55, "b": 7.054, "c": 7.226, "alpha": 106.16, "beta": 101.89, "gamma": 90.42}, "sites": [["Pb", "2i", 0.1759, 0.3414, 0.2883], ["P", "2i", 0.3528, 0.1889, 0.7877], ["F", "2i", 0.0894, 0.0689, 0.8365], ["F", "2i", 0.1409, 0.1843, 0.5762], ["F", "2i", 0.2151, 0.3955, 0.8883], ["F", "2i", 0.2806, 0.5828, 0.5868], ["F", "2i", 0.3844, 0.6891, 0.2596], ["F", "2i", 0.4375, 0.7994, 0.9989], ["F", "2i", 0.4844, 0.9843, 0.689]], "relaxed_in": "r²SCAN+rVV10", "starting_structure": "a guess, made by putting other elements into another crystal's structure, and relaxing or resizing it with learned potentials"}, "values": {"refractive_index_at_long_wavelengths": 1.6, "electronic_permittivity": 2.57, "refractive_index_at_589_nm": 1.62, "refractive_index_at_589_nm_by_polarisation": {"at 23° from b": 1.59, "at 49° from c": 1.62, "at 17° from a": 1.64}, "birefringence_at_long_wavelengths": 0.042, "birefringence_at_589_nm": 0.045, "abbe_number": 54, "onset_of_direct_absorption_at_1_per_μm_eV": 6.7, "onset_above_band_gap_eV": 0.09, "onset_of_direct_absorption_at_10_per_μm_eV": 6.7, "direct_absorption_at_589_nm_per_μm": 0, "efficiency_of_an_ideal_solar_cell_0.5_μm_thick_by_direct_absorption_percent": 0.0}, "ground_state": {"method": "r²SCAN+rVV10", "program": "dft", "energy_above_hull_meV_per_atom": 0, "magnetic_order": "none"}, "notes_on_the_results": {"notes": ["Every transition is moved up by 0.94 eV, which without the coupling would make the least direct gap 7.22 eV, as in HSE06. The coupling narrows r²SCAN's least direct gap by 0.52 eV, to 5.76 eV, which the shift makes 6.70 eV. It narrows r²SCAN's band gap by 0.60 eV, and the same change turns the 7.21 eV in HSE06 into 6.61 eV.", "All polarisations reach 1 per μm together, at 6.70 eV.", "Up to 14 eV, the mean ε₂, smoothed by 0.1 eV, has 5 peaks, of which the lowest in energy and the most prominent are 3.5 at 6.9 eV, 3.6 at 8.7 eV, 3.3 at 10.0 eV and 1.1 at 13.4 eV.", "Without the coupling, by the same functional and shift, absorption would reach 1 per μm at 7.38 eV, which is 0.17 eV above its band gap of 7.21 eV; the spread between polarisations would be 0.37 eV; the index at 589 nm would be 1.60; the Abbe number would be 62.0; a film's efficiency would be 0.0%."]}, "run_times": {"this_property": ["r²SCAN single point (18 atoms, 45 k-points): 11 s on 4 vCPUs (Intel Xeon).", "r²SCAN single point (18 atoms, 200 k-points): 13 s on 16 vCPUs (Intel Xeon).", "r²SCAN single point with band energies, 3 runs (18 atoms, 45 k-points): from 4 s (bands at 30 k-points) to 7 s (bands at 170 k-points) on 16 vCPUs, summing to 17 s.", "HSE06 single point with band energies (18 atoms, 36 k-points, bands at 8 k-points): 22 s on 16 vCPUs (Intel Xeon).", "r²SCAN+SOC single point with band energies (18 atoms, 45 k-points, with a search for the band edges over many further k-points): 8 s on 16 vCPUs (AMD EPYC).", "r²SCAN+SOC single point with independent-particle optics (18 atoms, 108 k-points, 864-point k-mesh for the optics, 242 bands): 14 min on 16 vCPUs (Intel Xeon).", "r²SCAN single point with independent-particle optics, 2 runs (18 atoms, 121 bands): 32 s (96 k-points, 48-point k-mesh for the optics, k·p interpolation between the k-points) and 88 s (108 k-points, 864-point k-mesh for the optics) on 16 vCPUs (Intel Xeon).", "Together these used 4.5 vCPU-hours."]}}